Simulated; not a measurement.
{"formula": "SrPtZn2", "space_group": "R3m", "property": "relaxed structure and formation energy", "method": {"name": "r²SCAN", "program": "our DFT code", "known_error": "On alloys and other crystals with few anions or none in our tests, it missed measured formation enthalpies by 0.05 eV per atom and volumes by 1.5% on average. Its competing phases and elements may have used any of our builds. Put on one zero, their energies agreed within 0.13 meV per atom in nine of ten, but about one magnetic run in fifty ended in another state."}, "notes": ["A learned potential took the relaxation's first steps, and DFT finished it. No distortion of lower symmetry was looked for, except any that an order of spins or orbitals brings, so the crystal may be unstable against one.", "The values with spin–orbit coupling rest on a further run, with no atom moved. All the others leave it out. In our tests on six compounds, our DFT code and VASP differed by 0.01 eV per atom on average in the coupling's effect on the formation energy.", "The hull is built from a list of measured and predicted phases of these elements, in the same method. Most of those were relaxed by a learned potential and then loosely by DFT, which in a few left the potential's cell as it was.", "In our tests the cohesive energies of 22 transition metals missed by 0.4 eV per atom on average, and a compound carries its elements' errors in proportion.", "The states at the Fermi level are averaged over about 0.1 eV.", "A label such as Zn1 counts that element's sites, in the structure's order.", "The formation energy is relative to fcc Sr (ferromagnetic in r²SCAN, unlike the real metal; the moments lower that metal by about 8 meV per Sr atom), fcc Pt and hcp Zn."], "structure": {"cell": {"a": 4.397, "c": 16.11}, "sites": [["Sr", "3a", 0, 0, 0], ["Pt", "3a", 0, 0, 0.1921], ["Zn", "3a", 0, 0, 0.5194], ["Zn", "3a", 0, 0, 0.811]], "relaxed_in": "r²SCAN", "before_relaxation": {"source": "a calculated one from the Alexandria database", "space_group": "R3m", "cell": {"a": 4.462, "c": 16.041}, "sites": [["Sr", "3a", 0, 0, 0], ["Pt", "3a", 0, 0, 0.1928], ["Zn", "3a", 0, 0, 0.5221], ["Zn", "3a", 0, 0, 0.8097]]}}, "values": {"formation_energy_eV_per_atom": -0.616, "energy_above_hull_meV_per_atom": 16, "cohesive_energy_eV_per_atom": 3.22, "band_gap_eV": 0.0, "states_at_fermi_level_per_eV_per_atom": 0.47, "unenhanced_sommerfeld_coefficient_mJ_per_K2_per_mol_of_atoms": 1.11, "density_g_per_cm3": 7.64, "volume_Å3_per_atom": 22.48, "magnetic_order": "none", "formation_energy_with_spin_orbit_eV_per_atom": -0.599, "band_gap_with_spin_orbit_eV": 0.0, "states_at_fermi_level_with_spin_orbit_per_eV_per_atom": 0.45, "dimensions_of_bonding": 3, "is_polar": true, "nearest_neighbours_Å": {"Pt–Zn": 2.54, "Zn–Zn": 2.63, "Sr–Zn": 3.05}, "neighbours": {"Sr": "7 Zn (1 at 3.05, 3 at 3.44 and 3 at 3.47 Å) and 4 Pt (1 at 3.10 and 3 at 3.41 Å)", "Pt": "6 Zn (3 at 2.54 and 3 at 2.65 Å) and 4 Sr (1 at 3.10 and 3 at 3.41 Å)", "Zn1": "3 Pt at 2.54 Å, 3 Zn at 2.63 Å and 3 Sr at 3.47 Å", "Zn2": "3 Zn at 2.63 Å, 3 Pt at 2.65 Å and 4 Sr (1 at 3.05 and 3 at 3.44 Å)"}, "lowest_mixture_of_other_formulas": [{"formula": "SrPtZn", "space_group": "P6_3/mmc", "share_of_atoms": 0.536, "formation_energy_eV_per_atom": -0.778, "structure_is_from": "Alexandria"}, {"formula": "SrPt2Zn4", "space_group": "P4_2/mnm", "share_of_atoms": 0.25, "formation_energy_eV_per_atom": -0.633, "structure_is_by_analogy": true}, {"formula": "SrZn5", "space_group": "Pnma", "share_of_atoms": 0.214, "formation_energy_eV_per_atom": -0.26, "structure_is_from": "the Materials Project"}], "energy_above_that_mixture_meV_per_atom": 15}, "notes_on_the_results": {"notes": ["The crystal lies 16 meV per atom above another structure of this formula, one built by analogy with a form of CaPtZn₂, in space group Pnma. That structure has a formation energy of −0.632 eV per atom and 20.4 Å³ per atom, and is listed with 16 atoms in its primitive cell. On its own mesh of k-points, that structure's gap is zero in r²SCAN.", "No lower state came from starting with parallel spins."]}, "run_times": {"relaxation_and_ground_state": ["The learned potential PET-MAD, first guess at the structure, which DFT may not use (4 atoms): 19 s on 4 vCPUs (AMD EPYC).", "Our DFT code, r²SCAN single point, 4 runs (4 atoms): from 8 s (432 k-points, light settings) to 14 s (432 k-points, spin-polarised, light settings) on 4 vCPUs (Intel Xeon), summing to 46 s.", "Our DFT code, r²SCAN relaxation (4 atoms, 500 k-points, 5 steps): 19 s on 4 vCPUs (Intel Xeon).", "Our DFT code, r²SCAN relaxation (4 atoms, 2,560 k-points, 5 steps): 18 s on 16 vCPUs (Intel Xeon).", "Our DFT code, r²SCAN single point with band energies (4 atoms, 675 k-points, bands at 264 k-points): 30 s on 4 vCPUs (Intel Xeon).", "Our DFT code, r²SCAN single point with density of states (4 atoms, 2,000 k-points): 36 s on 4 vCPUs (Intel Xeon).", "Our DFT code, r²SCAN+SOC single point with density of states (4 atoms, 2,000 k-points): 31 s on 16 vCPUs (Intel Xeon).", "Together these used 23 vCPU-minutes."]}}